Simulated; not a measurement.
{"formula": "C10H22O4SeSn2", "space_group": "P-1", "property": "band gap under pressure", "method": {"name": "r²SCAN+rVV10, from cells of slightly less and more volume with the shape and atoms relaxed, at 0 K", "program": "dft", "known_error": "In our tests of r²SCAN on nine mostly stiff crystals without moments, the gap's dE/d ln V was on average 1.0 eV from the measured one and its dE/dP 7 meV per GPa, though a soft crystal's error per GPa can be many times that."}, "notes": ["Its molecules, chains or layers are only weakly bound to one another, so the modulus, and any slope per GPa, is rough.", "The slopes leave out spin–orbit coupling, which can change them.", "The remaining notes are on the crystal's structure and ground state.", "The gap in r²SCAN+rVV10 is typically 20 to 30% too narrow, by our tests."], "caution": "Some of these results are doubtful; see the notes after them.", "structure": {"cell": {"a": 8.093, "b": 9.909, "c": 10.769, "alpha": 99.57, "beta": 100.98, "gamma": 110.69}, "sites": [["Sn", "2i", 0.1286, 0.4675, 0.2924], ["Sn", "2i", 0.3024, 0.097, 0.7596], ["H", "2i", 0.0788, 0.6023, 0.953], ["H", "2i", 0.0575, 1.0026, 0.2535], ["H", "2i", 0.0493, 0.7074, 0.2742], ["H", "2i", 0.0639, 0.9864, 0.8974], ["H", "2i", 0.0254, 0.7562, 0.9291], ["H", "2i", 0.0626, 0.1612, 0.8769], ["H", "2i", 0.1276, 0.2467, 0.405], ["H", "2i", 0.1385, 0.3998, 0.0381], ["H", "2i", 0.1392, -0.0146, 0.4981], ["H", "2i", 0.1221, 0.7133, 0.441], ["H", "2i", 0.1697, 0.4081, 0.5288], ["H", "2i", 0.2881, 0.7698, 0.3518], ["H", "2i", 0.3505, 0.3931, 0.4637], ["H", "2i", 0.3713, 1.0088, 0.5314], ["H", "2i", 0.3495, 0.7272, 0.1054], ["H", "2i", 0.362, 0.592, 0.8801], ["H", "2i", 0.3158, 0.1672, 0.5297], ["H", "2i", 0.3612, 0.9088, 0.1648], ["H", "2i", 0.4241, 0.666, 0.5885], ["H", "2i", 0.4215, 0.391, 0.0321], ["H", "2i", 0.436, 0.8689, 0.0237], ["H", "2i", 0.4992, 0.8643, 0.6418], ["C", "2i", 0.0305, 0.3646, 0.0874], ["C", "2i", 0.0643, 0.0561, 0.8292], ["C", "2i", 0.151, 0.6921, 0.3466], ["C", "2i", 0.204, 0.3668, 0.4412], ["C", "2i", 0.262, 0.7365, 0.6999], ["C", "2i", 0.2784, 0.0604, 0.5545], ["C", "2i", 0.4291, 0.8455, 0.1184], ["C", "2i", 0.4407, 0.7586, 0.667], ["C", "2i", 0.4657, 0.4438, 0.7869], ["C", "2i", 0.4941, 0.5939, 0.87], ["O", "2i", 0.1567, 0.6016, 0.6853], ["O", "2i", 0.2234, 0.8447, 0.7412], ["O", "2i", 0.3328, 0.3359, 0.8], ["O", "2i", 0.432, 0.5724, 0.2826], ["Se", "2i", 0.3726, 0.2261, 0.1783]], "relaxed_in": "r²SCAN+rVV10", "starting_structure": "a measured one from the Crystallography Open Database"}, "values": {"gap_slope_with_pressure_meV_per_GPa": -16.0, "gap_slope_with_log_volume_eV": 0.19, "least_direct_gap_slope_with_log_volume_eV": 0.17, "hydrostatic_bulk_modulus_GPa": 11.8}, "ground_state": {"method": "r²SCAN+rVV10", "program": "dft", "energy_above_hull_meV_per_atom": 173, "band_gap_eV": 4.03, "band_gap_with_spin_orbit_eV": 4.02, "magnetic_order": "none"}, "notes_on_the_results": {"notes": ["With 2% less and more volume (steps of 0.02 in ln V), and the shape and atoms relaxed, the pressure changes by +0.26 and −0.22 GPa, which is a bulk modulus of 11.8 GPa. Each 1% of volume changes a by 0.21%, b by 0.16% and c by 0.61%, and the angles too.", "The r²SCAN+rVV10 gap changes by −4 meV when squeezed and by +4 meV when stretched, so dE/d ln V is 0.19 eV and dE/dP is −16.0 meV per GPa.", "The least direct gap changes by −3 meV when squeezed and by +3 meV when stretched, so its dE/d ln V is 0.17 eV and its dE/dP is −14.6 meV per GPa.", "A slope of under 1 eV in the volume is within the method's error, so even its sign is unsure.", "The remaining notes are on the crystal's structure and ground state.", "Its volume ends 10% smaller and its cell's c ends 6% shorter than in the measured structure from which it began. The calculation leaves out thermal and zero-point expansion."]}, "run_times": {"this_property": ["r²SCAN+rVV10 relaxation in a fixed cell, 11 runs (78 atoms, 60 k-points): from 56 s (6 steps) to 3.7 min (10 steps) on 16 vCPUs, summing to 22 min.", "r²SCAN+rVV10 single point with band energies, 3 runs (78 atoms, 18 k-points, bands at 68 k-points): 33 to 43 s each on 16 vCPUs (AMD EPYC), summing to 1.9 min.", "Together these used 6.5 vCPU-hours."]}}